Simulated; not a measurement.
{"material": "Pnma SrZrO₃(001) on Im-3m Ta(110)", "what": "A dielectric film's permittivity, and the inverse capacitance of its ideal interface, calculated in r²SCAN+rVV10", "check_against_measurements": "The interface capacitance from this method failed its check against measurements, so it is only an ideal, abrupt interface's and shouldn't be taken for a real device's. On six measured capacitors it did worse than guessing, being about 60 m²/F too low for two of amorphous Al₂O₃, for which sapphire stood in, and from 7 too low to 9 too high for the others. The permittivities were far better than guessing, but also missed the bars that were set beforehand: the static one through a few crystals with soft modes, and the electronic one narrowly.", "cell": {"method": "Both lattices are from r²SCAN+rVV10 in VASP, and the electrode is strained to fit the film. This is the pair's smallest fit, whose faces needn't be those that would grow. The learned potential PET-MAD, with D3's dispersion, relaxed 30 placings and chose the endings and how the two lie. r²SCAN+rVV10 in our DFT code then relaxed the stack to 0.01 eV/Å, within any symmetry that it nearly had, and with the electrode's last 3 Å held where that potential left it. The DFT runs have no spin. It wasn't searched for unstable modes, and nothing tests whether the two would react.", "film": {"bulk_lattice_lengths_A": [5.826, 8.203, 5.782], "atoms": 90, "thickness_between_outer_atoms_A": 25.2, "plane_at_the_interface_before_relaxing": "2 O"}, "electrode": {"bulk_lattice_lengths_A": [3.294, 3.294, 3.294], "atoms": 30, "thickness_between_outer_atoms_A": 9.3, "plane_at_the_interface_before_relaxing": "6 Ta", "strain_in_the_plane": "+2.1% and +1.7%"}, "shortest_distance_across": "1.95 Å, from the electrode's Ta to the film's O"}, "definitions": "The permittivity is along the film's normal. For a film of thickness t, 1/C per area is t/(ε ε₀) plus this one interface's inverse capacitance, and a capacitor's other interface adds its own. t counts from where the film would begin if all its atoms had the density of its middle, and each Å by which that plane is moved into the film adds 11.29/ε m²/F. A negative value only means that the film acts thinner than t. The added oxide thickness is the same quantity in Å of SiO₂. The electrode's imperfect screening is included. A small part of that, the Fermi level's rise within its bands, was worked out from its levels outside the program. Here t counts from 1.18 Å above the electrode's highest atom. Our DFT code's own output counts t from the input's dielectric_boundary, midway between the two sides, and lacks that small part, so it prints another value.", "with_relaxed_ions": {"method": "r²SCAN+rVV10, on 5×3 k-points with 0.15 eV of Gaussian smearing. A charged sheet over the film draws in 3×10¹² electrons per cm², and the values come from a straight line through the potential's change in the film. The ions relax in its field, at 0 K, with the film free along its normal and in shear but clamped in its plane. Constant forces cancel those that the first relaxation left.", "program": "Our DFT code (PAW, 500 eV)", "known_error": "The permittivity was a median of 4% from measurements at room temperature, on 39 crystals, but four of the five measured above 30 came out 18 to 110% too high. The inverse capacitance failed its check, and in trials on about 40 stacks a thicker film, a tighter relaxation or an electrode's finer k-mesh moved it by up to 0.8 m²/F, but for one that then fell into another structure.", "warnings": ["Some of these results are doubtful; see the notes after them."], "errors_from_the_lines_bend_and_any_leak_alone": {"permittivity": 0.3, "inverse_capacitance_m2_per_F": 0.04}, "static_permittivity": 31.1, "inverse_interface_capacitance_m2_per_F": -0.5, "added_oxide_thickness_A": -0.2, "notes_on_the_results": {"warnings": ["So high a permittivity rests on a soft mode, and is very sensitive to the lattice and the temperature."]}}, "with_frozen_ions": {"method": "r²SCAN+rVV10, on 5×3 k-points with 0.15 eV of Gaussian smearing. A charged sheet over the film draws in 3×10¹² electrons per cm², and the values come from a straight line through the potential's change in the film. The ions are frozen.", "program": "Our DFT code (PAW, 500 eV)", "known_error": "The permittivity was 5% too high on average, against 36 measured crystals. This inverse capacitance wasn't compared with measurements. A k-mesh twice as fine moved it by up to 0.3 m²/F on ten electrodes. VASP repeated it within 0.5 on five of the six stacks that had a value in both codes.", "errors_from_the_lines_bend_and_any_leak_alone": {"permittivity": 0.01, "inverse_capacitance_m2_per_F": 0.09}, "electronic_permittivity": 4.29, "inverse_interface_capacitance_m2_per_F": -2.6, "added_oxide_thickness_A": -0.9}, "bulk_crystal": {"method": "The dielectric response of the film's bulk crystal in r²SCAN+rVV10, along the film's normal, at 0 K and in a fixed cell", "program": "our DFT code", "known_error": "Against measurements, the electronic value was 5% too high on average (41 crystals). The static one was a median of 5% off (43), but up to 60% too high where a mode is soft, and over three times too high in rutile.", "pressure_at_this_lattice_GPa": -0.5, "static_permittivity": 31.2, "electronic_permittivity": 4.29}, "structure": {"about": "As relaxed above. The first 90 atoms are the film's.", "cell_in_the_plane_A": [[5.826, 0.0], [0.0, 8.203]], "symbols": "O O O Sr Zr Zr Sr O O O O O O Sr Zr Zr Sr O O O O O O Sr Zr Zr Sr O O O O O O Sr Zr Zr Sr O O O O O O Sr Zr Zr Sr O O O O O O Sr Zr Zr Sr O O O O O O Sr Zr Zr Sr O O O O O O Sr Zr Zr Sr O O O O O O Sr Zr Zr Sr O O O Ta Ta Ta Ta Ta Ta Ta Ta Ta Ta Ta Ta Ta Ta Ta Ta Ta Ta Ta Ta Ta Ta Ta Ta Ta Ta Ta Ta Ta Ta", "positions_A": "2.01 4.09 41.92; 2.02 0.09 41.92; 5.70 6.19 41.42; 3.18 2.09 41.05; 0.34 8.19 40.97; 0.34 4.19 40.97; 3.17 6.19 41.23; 5.76 2.09 40.96; 4.23 4.32 39.83; 4.23 8.06 39.83; 1.22 4.40 39.22; 1.22 7.98 39.22; 2.82 2.09 38.56; 5.72 6.19 38.11; 3.05 0.05 38.15; 3.05 4.13 38.15; 0.27 2.09 38.11; 3.13 6.19 37.76; 4.68 3.81 36.90; 4.68 0.36 36.90; 1.79 3.84 36.45; 1.79 0.34 36.45; 0.19 6.19 35.66; 3.20 2.09 35.28; 0.12 0.04 35.24; 0.12 4.13 35.24; 2.85 6.19 35.22; 5.82 2.09 34.81; 4.26 4.46 34.02; 4.26 7.92 34.01; 1.34 4.46 33.58; 1.34 7.92 33.58; 2.90 2.09 32.78; 5.75 6.19 32.40; 3.02 0.04 32.36; 3.02 4.14 32.36; 0.29 2.09 32.31; 3.13 6.19 31.93; 4.69 3.82 31.13; 4.68 0.36 31.12; 1.77 3.82 30.70; 1.77 0.36 30.70; 0.21 6.19 29.90; 3.20 2.09 29.51; 0.10 0.04 29.47; 0.11 4.14 29.47; 2.84 6.19 29.43; 5.82 2.09 29.04; 4.26 4.47 28.24; 4.26 7.92 28.23; 1.35 4.47 27.82; 1.35 7.92 27.81; 2.91 2.09 27.01; 5.75 6.19 26.61; 3.02 0.03 26.58; 3.02 4.14 26.59; 0.29 2.09 26.55; 3.13 6.19 26.14; 4.69 3.82 25.37; 4.69 0.36 25.35; 1.77 3.82 24.94; 1.78 0.36 24.92; 0.20 6.19 24.09; 3.20 2.10 23.74; 0.10 0.05 23.70; 0.11 4.13 23.70; 2.84 6.18 23.63; 5.82 2.09 23.27; 4.25 4.42 22.49; 4.25 7.97 22.45; 1.35 4.42 22.05; 1.32 7.95 22.02; 2.87 2.08 21.24; 5.74 6.15 20.93; 3.00 0.06 20.82; 3.03 4.11 20.79; 0.27 2.10 20.76; 3.12 6.20 20.51; 4.70 3.78 19.61; 4.61 0.41 19.49; 1.76 3.85 19.13; 1.74 0.35 19.09; 0.16 6.21 18.51; 3.20 2.13 17.94; 5.90 8.19 17.91; 0.11 4.24 17.86; 2.90 6.25 18.09; 5.79 2.09 17.35; 4.04 4.42 17.08; 4.10 7.89 16.72; 0.25 2.05 6.00; 5.09 3.41 8.15; 0.23 2.03 10.46; 5.11 3.38 12.75; 0.28 2.08 15.30; 1.22 4.78 6.00; 0.24 6.15 8.15; 1.21 4.77 10.47; 0.22 6.14 12.71; 1.17 4.81 14.90; 2.19 7.52 6.00; 1.21 0.68 8.15; 2.18 7.51 10.45; 1.21 0.67 12.78; 2.03 7.57 15.02; 3.16 2.05 6.00; 2.18 3.41 8.15; 3.16 2.05 10.44; 2.18 3.44 12.68; 3.12 2.09 14.68; 4.13 4.78 6.00; 3.15 6.15 8.15; 4.14 4.80 10.46; 3.12 6.18 12.77; 4.13 4.69 15.15; 5.10 7.52 6.00; 4.12 0.68 8.15; 5.09 7.51 10.46; 4.14 0.65 12.70; 5.04 7.45 14.99"}, "run_times": ["structure search with the learned potential PET-MAD and D3 (120 atoms): 286 s on 16 vCPUs (AMD EPYC).", "r²SCAN+rVV10 relaxation of the stack in our DFT code (120 atoms): 666 s on 16 vCPUs (AMD EPYC).", "r²SCAN+rVV10 gating of the stack with frozen ions in our DFT code (120 atoms): 970 s on 16 vCPUs (AMD EPYC).", "r²SCAN+rVV10 gating of the stack with relaxed ions in our DFT code (120 atoms): 2,257 s on 32 vCPUs (AMD EPYC).", "r²SCAN+rVV10 dielectric response of the bulk crystal in our DFT code (20 atoms): 129 s on 16 vCPUs (AMD EPYC)."]}